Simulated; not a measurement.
{"material": "amorphous SiO₂/largely crystalline HfO₂ with an oxide layer of 50% Ag and 50% Tl", "family": "dipole layers between amorphous silica and largely crystalline hafnia", "design": {"dopant": "Ag", "codopant": "Tl", "share": 50}, "added_cations_1e14_per_cm2": {"Ag": 3.63, "Tl": 3.63}, "method": "Learned potentials made this structure. NEP89 quenched the two films, and PET-MAD relaxed them, and then, with every mass set to 25 u, melted the middle of the stack at 5000 K, held it at 3200 K for 4.5 ps, cooled it to 1400 K in 9 ps and then to 100 K, and relaxed it. r²SCAN at 500 eV (PAW, Γ point, dipole correction) then relaxed it for up to 12 steps, towards 0.12 eV/Å. Atoms tagged 0 stayed where the potentials put them, and those tagged 2 moved as one body. The undoped stacks' and crystalline oxides' values were calculated beforehand in the DFT code, with the same PAW files. A threshold shift is the vacuum step of a blank, which is the same stack with a layer of HfO₂, less this stack's.", "check_against_measurements": "This method missed its check: for six elements, differences between mean shifts were 0.32 V off, where 0.25 was allowed and predicting no change gives 0.44. That supports a large change's direction, and not its size. The other quantities are unchecked. No measured shift was compared for Ag. No measured shift was compared for Tl.", "limits": "There is no silicon channel, gate metal or fixed charge, and the layer was put at the interface by hand. The potentials have no explicit long-range electrostatics. PET-MAD's energies favour large dipoles more than r²SCAN's do, so it probably exaggerates differences between layers. The slab's free faces can set its gap. The melt's height is fixed by an assumed volume for each oxide, which the added thickness mostly repeats.", "note": "This is one small glass. Its step scatters from glass to glass by 0.6 to 1.2 V, depending on the layer, so only the mean of many is a prediction. A state's shares are as the DFT code divides it among the atoms, and another division would give other shares.", "zero_of_the_shifts": "The blank only adds HfO₂ to HfO₂, which should shift nothing, yet its vacuum step lies 0.26 ± 0.05 V from that of the stack with no layer, for an unknown cause. So the zero of these shifts is unsure by about that much, and those from the blank were mostly more negative than the measured ones.", "threshold_shift_of_all_cells_V": {"mean": -0.949, "standard_error": 0.081, "cells": 123, "mean_from_the_stack_with_no_layer": -0.672}, "r2SCAN": {"vacuum_step_hafnia_less_silica_eV": -0.35, "slab_gap_eV": 2.766, "highest_filled_state_shares": {"O": 0.47, "Si": 0.0, "Hf": 0.02, "Tl": 0.02, "Ag": 0.49}, "lowest_empty_state_shares": {"O": 0.28, "Si": 0.01, "Hf": 0.02, "Tl": 0.5, "Ag": 0.19}, "threshold_shift_V": -0.566, "largest_force_left_eV_per_angstrom": 0.099, "dopants": {"Ag": {"effective_coordination_number": 2.91, "oxygen_bond_angstrom": 2.318, "share_of_its_oxygens_on_Si": 0.78, "share_of_its_oxygens_on_Hf": 0.56}, "Tl": {"effective_coordination_number": 2.32, "oxygen_bond_angstrom": 2.49, "share_of_its_oxygens_on_Si": 0.44, "share_of_its_oxygens_on_Hf": 0.67}}, "Si_O_Si_bridges": 44, "oxygens_on_one_Si": 8, "O_O_bonds": 0}, "structure_from_the_learned_potentials": {"cell_angstrom": [10.5, 10.5, 29.0], "elements": "O O O O O O O O O O Si O O Si O Si O Si Si Si O O Si O Si Si O O O O O O O O O Si Si Si Si O O O O Si Si Si Si O O O O O O Si O Si Si Si O Si Si O O O Si O O O O O O O O O Hf O O Hf O O O O Hf Hf O Hf Hf O O O O O O O Hf Hf Hf O O O Hf O O O O Hf O O O O O Hf Hf O O O O Hf O O O Hf Hf O O Hf Hf O O O Hf O Hf O O Hf Hf O Hf O Hf O O O Tl Tl O Ag O Tl Tl Ag O Ag O Ag", "tags": "111111010110011001101100110001111110100000001100101011010100010101000000212212122222111121121111122112211112221212222211212122112222211111212211111111111111", "positions_angstrom": [[1.226, 5.088, 12.883], [10.308, 5.856, 16.557], [9.668, 10.022, 10.847], [1.498, 0.434, 9.802], [9.961, 4.642, 10.977], [9.726, 3.278, 13.286], [4.453, 9.65, 6.809], [9.514, 0.613, 13.176], [8.537, 1.467, 6.36], [8.668, 6.891, 10.835], [1.19, 5.048, 16.646], [7.376, 3.233, 5.047], [0.946, 4.693, 7.049], [1.185, 1.996, 15.765], [5.482, 0.283, 10.667], [6.876, 3.673, 8.97], [5.668, 2.308, 6.572], [6.027, 9.445, 11.376], [1.72, 2.0, 10.285], [7.638, 4.477, 6.088], [7.524, 4.685, 10.027], [6.975, 2.11, 9.475], [7.037, 1.801, 5.832], [3.736, 7.984, 8.868], [0.034, 1.897, 12.996], [0.015, 10.306, 9.518], [4.227, 7.091, 6.461], [0.634, 2.072, 6.64], [2.06, 8.692, 6.942], [6.828, 6.966, 12.726], [1.209, 1.701, 14.109], [4.718, 6.515, 10.987], [7.35, 9.973, 12.122], [0.592, 2.049, 11.492], [9.148, 8.414, 12.937], [10.15, 5.696, 7.072], [8.424, 7.022, 12.444], [1.544, 3.213, 7.378], [5.978, 0.838, 9.219], [6.539, 0.26, 5.455], [0.088, 8.867, 8.774], [5.784, 6.479, 8.437], [7.687, 3.846, 7.586], [4.573, 2.698, 7.698], [5.199, 7.071, 12.521], [5.064, 7.33, 9.604], [0.469, 8.68, 7.192], [9.09, 5.178, 5.947], [6.174, 8.412, 10.129], [5.279, 3.87, 8.612], [5.0, 8.737, 12.419], [10.352, 9.984, 6.417], [3.103, 2.45, 10.961], [8.956, 9.888, 12.267], [9.738, 0.863, 8.547], [10.212, 4.717, 12.607], [5.798, 6.813, 6.83], [8.949, 5.494, 10.05], [4.536, 1.378, 8.654], [9.944, 0.983, 6.946], [3.575, 8.362, 7.279], [4.358, 6.317, 13.606], [6.461, 5.6, 6.001], [10.311, 1.371, 16.362], [6.073, 9.755, 6.672], [2.516, 1.27, 16.36], [9.519, 5.755, 8.566], [6.605, 8.215, 6.52], [3.15, 3.108, 7.037], [6.627, 10.364, 8.087], [1.504, 2.949, 8.966], [10.481, 7.232, 6.675], [4.662, 1.317, 22.136], [2.944, 5.187, 20.256], [1.16, 8.038, 23.525], [1.158, 9.292, 21.942], [1.282, 3.632, 15.862], [6.409, 5.453, 22.425], [4.631, 10.353, 18.278], [1.162, 6.566, 22.138], [6.408, 4.079, 23.895], [8.156, 9.294, 21.942], [9.91, 5.455, 22.425], [4.662, 2.786, 23.527], [9.853, 7.895, 19.987], [1.167, 3.653, 19.901], [9.902, 1.17, 18.555], [9.907, 10.423, 20.244], [8.159, 6.569, 22.135], [8.202, 2.333, 18.258], [2.95, 2.616, 20.102], [1.163, 4.041, 21.945], [6.42, 7.9, 20.113], [6.428, 10.439, 20.206], [3.003, 6.425, 18.61], [8.157, 9.05, 19.799], [2.928, 1.156, 18.579], [2.912, 1.639, 23.953], [2.91, 4.08, 23.904], [1.171, 7.457, 18.312], [8.159, 3.725, 19.804], [9.905, 1.64, 23.952], [2.912, 6.89, 23.953], [6.372, 5.178, 20.325], [4.709, 7.584, 18.238], [6.4, 6.419, 18.744], [8.04, 5.12, 18.344], [6.409, 9.33, 23.9], [8.16, 1.322, 22.127], [4.66, 6.569, 22.134], [2.895, 10.422, 20.256], [9.908, 0.204, 22.426], [4.662, 3.738, 19.805], [6.409, 6.888, 23.952], [9.91, 6.89, 23.951], [4.666, 9.293, 21.94], [4.657, 4.041, 21.944], [2.91, 0.204, 22.425], [2.945, 7.904, 20.039], [8.199, 10.312, 18.222], [1.159, 1.317, 22.142], [1.144, 8.946, 19.826], [4.662, 8.038, 23.525], [1.156, 10.195, 18.252], [2.91, 9.331, 23.894], [8.16, 2.788, 23.521], [6.391, 1.19, 18.463], [4.61, 2.361, 18.225], [8.16, 4.046, 21.939], [6.414, 1.637, 23.95], [8.159, 8.039, 23.526], [9.908, 4.082, 23.896], [6.412, 0.201, 22.424], [4.744, 5.102, 18.27], [1.167, 2.235, 18.425], [9.755, 6.405, 18.512], [4.669, 9.049, 19.797], [8.078, 7.6, 18.186], [1.16, 2.79, 23.529], [6.505, 1.048, 16.387], [2.911, 5.452, 22.43], [9.905, 9.331, 23.898], [6.401, 2.658, 19.985], [9.888, 2.616, 20.091], [4.582, 4.525, 15.659], [4.018, 1.658, 12.852], [1.348, 4.858, 18.282], [2.15, 6.594, 14.215], [2.573, 5.919, 16.431], [7.446, 9.33, 15.982], [1.27, 8.945, 16.155], [4.566, 1.319, 15.642], [9.949, 5.17, 20.181], [3.07, 4.694, 11.628], [9.142, 5.805, 13.209], [8.288, 2.002, 15.577]]}, "structure_after_r2SCAN": {"cell_angstrom": [10.5, 10.5, 29.0], "elements": "O O O O O O O O O O Si O O Si O Si O Si Si Si O O Si O Si Si O O O O O O O O O Si Si Si Si O O O O Si Si Si Si O O O O O O Si O Si Si Si O Si Si O O O Si O O O O O O O O O Hf O O Hf O O O O Hf Hf O Hf Hf O O O O O O O Hf Hf Hf O O O Hf O O O O Hf O O O O O Hf Hf O O O O Hf O O O Hf Hf O O Hf Hf O O O Hf O Hf O O Hf Hf O Hf O Hf O O O Tl Tl O Ag O Tl Tl Ag O Ag O Ag", "tags": "111111010110011001101100110001111110100000001100101011010100010101000000212212122222111121121111122112211112221212222211212122112222211111212211111111111111", "positions_angstrom": [[1.203, 5.181, 13.007], [10.525, 5.766, 16.251], [9.635, 10.003, 10.818], [1.492, 0.426, 9.814], [10.0, 4.683, 11.017], [9.772, 3.281, 13.315], [4.453, 9.65, 6.809], [9.488, 0.616, 13.121], [8.537, 1.467, 6.36], [8.635, 6.879, 10.825], [1.403, 4.955, 16.375], [7.376, 3.233, 5.047], [0.946, 4.693, 7.049], [1.351, 1.881, 15.581], [5.483, 0.269, 10.656], [6.876, 3.673, 8.97], [5.668, 2.308, 6.572], [6.012, 9.421, 11.359], [1.687, 2.005, 10.286], [7.638, 4.477, 6.088], [7.557, 4.652, 10.032], [6.976, 2.107, 9.462], [7.037, 1.801, 5.832], [3.736, 7.984, 8.868], [0.018, 1.885, 12.924], [0.01, 10.305, 9.52], [4.227, 7.091, 6.461], [0.634, 2.072, 6.64], [2.06, 8.692, 6.942], [6.792, 6.964, 12.715], [1.287, 1.617, 13.911], [4.74, 6.492, 10.937], [7.33, 9.937, 12.114], [0.467, 2.076, 11.391], [9.154, 8.391, 12.885], [10.15, 5.696, 7.072], [8.39, 7.007, 12.432], [1.544, 3.213, 7.378], [5.978, 0.838, 9.219], [6.539, 0.26, 5.455], [0.088, 8.867, 8.774], [5.784, 6.479, 8.437], [7.687, 3.846, 7.586], [4.573, 2.698, 7.698], [5.167, 7.031, 12.462], [5.066, 7.332, 9.592], [0.469, 8.68, 7.192], [9.09, 5.178, 5.947], [6.179, 8.417, 10.097], [5.279, 3.87, 8.612], [4.959, 8.7, 12.371], [10.352, 9.984, 6.417], [3.038, 2.421, 11.033], [8.937, 9.87, 12.242], [9.738, 0.863, 8.547], [10.223, 4.754, 12.66], [5.798, 6.813, 6.83], [8.97, 5.485, 10.064], [4.536, 1.378, 8.654], [9.944, 0.983, 6.946], [3.575, 8.362, 7.279], [4.276, 6.232, 13.482], [6.461, 5.6, 6.001], [10.471, 1.256, 16.152], [6.073, 9.755, 6.672], [2.709, 1.145, 16.095], [9.519, 5.755, 8.566], [6.605, 8.215, 6.52], [3.15, 3.108, 7.037], [6.627, 10.364, 8.087], [1.504, 2.949, 8.966], [10.481, 7.232, 6.675], [4.902, 1.219, 21.85], [3.176, 5.096, 19.955], [1.4, 7.94, 23.24], [1.397, 9.194, 21.656], [1.485, 3.51, 15.65], [6.648, 5.356, 22.139], [4.859, 10.281, 17.992], [1.402, 6.469, 21.852], [6.648, 3.981, 23.61], [8.396, 9.196, 21.657], [10.149, 5.357, 22.14], [4.901, 2.688, 23.241], [10.098, 7.792, 19.702], [1.395, 3.569, 19.623], [10.129, 1.093, 18.311], [10.164, 10.318, 19.975], [8.399, 6.472, 21.849], [8.442, 2.282, 17.982], [3.184, 2.528, 19.826], [1.402, 3.943, 21.66], [6.652, 7.809, 19.834], [6.658, 10.343, 19.916], [3.235, 6.34, 18.316], [8.395, 8.949, 19.525], [3.16, 1.081, 18.318], [3.151, 1.541, 23.667], [3.149, 3.982, 23.618], [1.409, 7.405, 18.002], [8.394, 3.659, 19.528], [10.144, 1.542, 23.667], [3.151, 6.792, 23.667], [6.61, 5.096, 20.025], [4.939, 7.507, 17.959], [6.639, 6.351, 18.45], [8.284, 5.042, 18.052], [6.649, 9.232, 23.615], [8.4, 1.224, 21.841], [4.899, 6.471, 21.848], [3.124, 10.326, 19.967], [10.147, 0.106, 22.14], [4.892, 3.662, 19.52], [6.648, 6.79, 23.666], [10.149, 6.792, 23.666], [4.905, 9.195, 21.655], [4.896, 3.944, 21.658], [3.149, 0.106, 22.14], [3.177, 7.808, 19.749], [8.458, 10.25, 17.984], [1.398, 1.219, 21.856], [1.38, 8.851, 19.555], [4.901, 7.94, 23.239], [1.388, 10.115, 17.976], [3.15, 9.233, 23.608], [8.399, 2.69, 23.236], [6.622, 1.123, 18.201], [4.832, 2.294, 17.938], [8.399, 3.948, 21.654], [6.654, 1.539, 23.664], [8.398, 7.941, 23.241], [10.148, 3.984, 23.611], [6.652, 0.104, 22.139], [4.977, 5.021, 17.973], [1.4, 2.166, 18.145], [9.995, 6.314, 18.228], [4.901, 8.961, 19.507], [8.319, 7.529, 17.909], [1.399, 2.692, 23.244], [6.799, 1.045, 16.144], [3.15, 5.354, 22.144], [10.144, 9.233, 23.612], [6.633, 2.578, 19.701], [10.118, 2.53, 19.829], [4.714, 4.348, 15.443], [3.867, 1.282, 12.825], [1.517, 4.804, 18.019], [2.121, 6.926, 14.127], [2.802, 5.784, 16.164], [7.934, 9.48, 15.692], [1.48, 8.946, 15.944], [4.819, 1.15, 15.421], [10.173, 5.08, 19.901], [3.13, 4.471, 12.064], [9.072, 5.78, 13.21], [8.456, 2.436, 15.485]]}, "run_times": ["melt and quench of 2 cells with the learned potential PET-MAD, 64 runs (156 atoms): 1,989 to 6,281 s each on 4 vCPUs (AMD EPYC, Intel Xeon).", "r²SCAN relaxation, 124 runs (156 atoms): 122 to 889 s each on 16 vCPUs (AMD EPYC, Intel Xeon).", "HSE06 single point, 4 runs (156 atoms): 450 to 810 s each on 16 vCPUs (AMD EPYC, Intel Xeon)."]}